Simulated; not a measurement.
{"formula": "KInCl3", "space_group": "P-3", "property": "relaxed structure and formation energy", "method": {"name": "r²SCAN+rVV10", "program": "dft"}, "notes": ["A learned potential took the relaxation's first steps, and DFT finished it. No distortion of lower symmetry was looked for, except any that an order of spins or orbitals brings, so the crystal may be unstable against one.", "The hull is built from a list of measured and predicted phases of these elements, in the same method. Most of those were relaxed by a learned potential and then loosely by DFT, which in a few left the potential's cell as it was.", "A label such as K1 counts that element's sites, in the structure's order.", "The formation energy is relative to bcc K, fcc In and Cl₂ molecules.", "The gap of a halide in r²SCAN+rVV10 is typically 25 to 35% too narrow, by our tests."], "values": {"formation_energy_eV_per_atom": -1.758, "energy_above_hull_meV_per_atom": 0, "cohesive_energy_eV_per_atom": 3.26, "band_gap_eV": 3.34, "gap_is_direct": false, "least_direct_gap_eV": 3.41, "density_g_per_cm3": 2.99, "volume_Å3_per_atom": 28.94, "magnetic_order": "none", "dimensions_of_bonding": 3, "is_polar": false, "nearest_neighbours_Å": {"In–Cl": 2.46, "K–Cl": 3.1}, "neighbours": {"K1": "6 Cl (3 at 3.10 and 3 at 3.11 Å) [KCl₆ octahedron, angles 76 to 105°]", "K2": "9 Cl (3 at 3.25, 3 at 3.32 and 3 at 3.34 Å)", "In1": "3 Cl at 2.47 Å and 1 In at 2.70 Å [InCl₃, with angles of 94°]", "In2": "3 Cl at 2.46 Å and 1 In at 2.70 Å [InCl₃, with angles of 96°]", "Cl1": "1 In at 2.47 Å and 2 K at 3.10 and 3.34 Å", "Cl2": "1 In at 2.46 Å and 3 K (1 at 3.11, 1 at 3.25 and 1 at 3.32 Å)"}, "shortest_distances_of_other_pairs_Å": {"K–In": 3.84}, "lowest_mixture_of_other_formulas": [{"formula": "K3InCl6", "space_group": "P2_1/c", "share_of_atoms": 0.667, "formation_energy_eV_per_atom": -2.017, "structure_is_from": "the Materials Project"}, {"formula": "In7Cl9", "space_group": "Pa-3", "share_of_atoms": 0.267, "formation_energy_eV_per_atom": -1.137, "structure_is_from": "the Materials Project"}, {"formula": "InCl3", "space_group": "C2/m", "share_of_atoms": 0.067, "formation_energy_eV_per_atom": -1.461, "structure_is_by_analogy": true}], "energy_above_that_mixture_meV_per_atom": -13}, "structure": {"cell": {"a": 7.993, "c": 10.461}, "sites": [["K", "2c", 0, 0, 0.2441], ["K", "2d", "1/3", "2/3", 0.3738], ["In", "2d", "1/3", "2/3", -0.0007], ["In", "2d", "1/3", "2/3", 0.7413], ["Cl", "6g", 0.0892, 0.3907, 0.1249], ["Cl", "6g", 0.0958, 0.3842, 0.6196]], "relaxed_in": "r²SCAN+rVV10", "before_relaxation": {"source": "a calculated one from the Open Quantum Materials Database", "space_group": "P-3", "cell": {"a": 8.136, "c": 10.712}, "sites": [["K", "2c", 0, 0, 0.2378], ["K", "2d", "1/3", "2/3", 0.3746], ["In", "2d", "1/3", "2/3", 0.0008], ["In", "2d", "1/3", "2/3", 0.745], ["Cl", "6g", 0.0907, 0.3923, 0.1228], ["Cl", "6g", 0.0997, 0.3851, 0.6253]]}}, "notes_on_the_results": {"notes": ["Learned potentials relaxed some other structures of this formula and put them higher, and DFT didn't calculate them. The nearest is in space group Fm-3m, and is estimated to lie about 100 meV per atom higher.", "The relaxed crystal is itself among the listed phases, one built by analogy with a form of KInBr₃.", "No moments survive from a start with parallel spins.", "The band gap is indirect, from Γ to A. The least direct gap lies at a point near k = (0, 0, 0.42). Here k is in the reciprocal axes of the conventional cell."], "on_the_method": {"known_error": "On compounds with a large volume per atom in our tests, it missed measured formation enthalpies by 0.06 eV per atom and volumes by 1.7% on average. Its competing phases and elements may have used any of our builds. Put on one zero, their energies agreed within 0.13 meV per atom in nine of ten, but about one magnetic run in fifty ended in another state."}}, "run_times": {"relaxation_and_ground_state": ["The learned potential PET-MAD, first guess at the structure, which DFT may not use (20 atoms): 13 s on 4 vCPUs (AMD EPYC).", "r²SCAN+rVV10 single point, 2 runs (20 atoms): 15 s (18 k-points, spin-polarised) and 18 s (81 k-points) on 16 vCPUs (Intel Xeon).", "r²SCAN+rVV10 relaxation (20 atoms, 18 k-points, 5 steps): 13 s on 16 vCPUs (Intel Xeon).", "r²SCAN+rVV10 single point with band energies, 3 runs (20 atoms, 18 k-points): from 6 s (bands at 8 k-points) to 12 s (bands at 39 k-points) on 16 vCPUs, summing to 27 s.", "Together these used 20 vCPU-minutes."]}}